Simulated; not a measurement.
{"material": "amorphous SiO₂/largely crystalline HfO₂ with an oxide layer of 75% V and 25% Ca", "family": "dipole layers between amorphous silica and largely crystalline hafnia", "design": {"dopant": "Ca", "codopant": "V", "share": 75}, "added_cations_1e14_per_cm2": {"Ca": 1.81, "V": 5.44}, "method": "Learned potentials made this structure. NEP89 quenched the two films, and PET-MAD relaxed them, and then, with every mass set to 25 u, melted the middle of the stack at 5000 K, held it at 3200 K for 4.5 ps, cooled it to 1400 K in 9 ps and then to 100 K, and relaxed it. r²SCAN at 500 eV (PAW, Γ point, dipole correction) then relaxed it for up to 12 steps, towards 0.12 eV/Å. Atoms tagged 0 stayed where the potentials put them, and those tagged 2 moved as one body. The undoped stacks' and crystalline oxides' values were calculated beforehand in the DFT code, with the same PAW files. A threshold shift is the vacuum step of a blank, which is the same stack with a layer of HfO₂, less this stack's.", "check_against_measurements": "This method missed its check: for six elements, differences between mean shifts were 0.32 V off, where 0.25 was allowed and predicting no change gives 0.44. That supports a large change's direction, and not its size. The other quantities are unchecked. No measured shift was compared for Ca. No measured shift was compared for V.", "limits": "There is no silicon channel, gate metal or fixed charge, and the layer was put at the interface by hand. The potentials have no explicit long-range electrostatics. PET-MAD's energies favour large dipoles more than r²SCAN's do, so it probably exaggerates differences between layers. The slab's free faces can set its gap. The melt's height is fixed by an assumed volume for each oxide, which the added thickness mostly repeats.", "note": "This is one small glass. Its step scatters from glass to glass by 0.6 to 1.2 V, depending on the layer, so only the mean of many is a prediction. A state's shares are as the DFT code divides it among the atoms, and another division would give other shares.", "zero_of_the_shifts": "The blank only adds HfO₂ to HfO₂, which should shift nothing, yet its vacuum step lies 0.26 ± 0.05 V from that of the stack with no layer, for an unknown cause. So the zero of these shifts is unsure by about that much, and those from the blank were mostly more negative than the measured ones.", "threshold_shift_of_all_cells_V": {"mean": -0.392, "standard_error": 0.072, "cells": 125, "mean_from_the_stack_with_no_layer": -0.116}, "r2SCAN": {"vacuum_step_hafnia_less_silica_eV": -2.23, "slab_gap_eV": 0.642, "highest_filled_state_shares": {"O": 0.94, "Si": 0.04, "Hf": 0.0, "Ca": 0.02, "V": 0.0}, "lowest_empty_state_shares": {"O": 0.25, "Si": 0.0, "Hf": 0.03, "Ca": 0.0, "V": 0.72}, "threshold_shift_V": 1.059, "largest_force_left_eV_per_angstrom": 0.266, "dopants": {"Ca": {"effective_coordination_number": 3.04, "oxygen_bond_angstrom": 2.186, "share_of_its_oxygens_on_Si": 0.33, "share_of_its_oxygens_on_Hf": 0.33}, "V": {"effective_coordination_number": 4.16, "oxygen_bond_angstrom": 1.742, "share_of_its_oxygens_on_Si": 0.04, "share_of_its_oxygens_on_Hf": 0.81}}, "Si_O_Si_bridges": 46, "oxygens_on_one_Si": 4, "O_O_bonds": 0}, "structure_from_the_learned_potentials": {"cell_angstrom": [10.5, 10.5, 30.0], "elements": "O O O O O Si Si O O O O O O O Si O O Si O O O Si Si Si Si O O Si O O O Si O Si O O O O O O O Si O O O Si O Si O O Si Si O O Si O Si O O Si Si O O O Si O Si O O Si O Si Hf Hf Hf Hf Hf O O O O Hf O O Hf O Hf Hf Hf O O O O Hf O Hf O O O O O O O O O O O O O O O Hf Hf O Hf O Hf O O O Hf O Hf O O O O Hf O Hf O Hf Hf Hf O O O O O O O O O Hf Ca O V V O O O O O O V O Ca O V O O V O V O O O O O", "tags": "1110111100111110000111101000101100000110110110000100000100101100011000012121212121222121221112221112222122112112122122121111221111112122122122111111111111111111111111111", "positions_angstrom": [[3.614, 8.378, 12.583], [2.469, 7.393, 10.455], [2.076, 4.522, 10.237], [6.349, 4.383, 5.93], [6.894, 9.029, 9.372], [3.308, 6.98, 11.787], [1.942, 4.376, 11.856], [4.776, 6.278, 11.537], [3.03, 7.819, 6.283], [0.044, 4.913, 8.661], [10.27, 0.262, 10.17], [8.337, 3.086, 12.498], [7.997, 10.333, 11.554], [7.287, 5.133, 11.417], [3.859, 9.834, 11.846], [4.617, 9.996, 6.451], [5.6, 1.878, 5.937], [1.66, 4.864, 8.717], [2.139, 3.711, 7.685], [2.334, 5.856, 12.476], [7.065, 7.737, 11.623], [7.75, 3.594, 11.04], [2.455, 8.77, 9.563], [7.954, 4.515, 6.195], [6.311, 6.381, 11.03], [3.749, 8.804, 8.632], [10.024, 2.492, 7.616], [2.183, 3.877, 6.064], [6.625, 2.89, 10.121], [4.959, 3.397, 8.01], [0.237, 9.916, 15.158], [9.92, 2.804, 12.966], [3.728, 3.622, 5.634], [8.817, 10.15, 6.331], [9.662, 0.844, 5.599], [1.021, 2.878, 5.469], [1.15, 9.013, 8.629], [5.549, 2.419, 12.627], [6.332, 6.452, 9.424], [2.187, 6.271, 8.122], [0.424, 3.976, 12.332], [4.108, 2.17, 11.964], [5.723, 0.973, 8.409], [9.556, 8.287, 9.907], [2.759, 9.92, 10.649], [6.803, 7.678, 8.482], [1.872, 5.429, 5.656], [10.202, 9.527, 9.113], [5.679, 7.827, 7.313], [3.584, 0.744, 12.58], [5.149, 3.364, 6.382], [10.038, 2.383, 5.989], [9.385, 9.998, 7.832], [8.171, 4.303, 7.81], [5.798, 0.552, 6.827], [4.205, 2.147, 10.319], [9.48, 3.697, 8.558], [8.848, 3.365, 5.449], [10.214, 1.344, 12.419], [4.233, 8.568, 7.118], [6.888, 9.29, 10.975], [9.073, 3.429, 10.096], [7.244, 10.468, 6.448], [8.555, 5.945, 5.678], [9.135, 7.288, 6.398], [3.0, 3.285, 12.364], [5.376, 2.354, 9.217], [8.223, 7.359, 7.756], [0.26, 7.228, 6.575], [1.817, 6.752, 6.611], [8.934, 8.699, 5.596], [9.718, 10.472, 11.69], [0.979, 1.358, 24.115], [5.012, 4.778, 20.339], [3.573, 3.108, 23.03], [10.311, 4.977, 20.407], [8.822, 6.608, 23.007], [0.96, 2.987, 17.327], [2.457, 4.856, 22.735], [3.812, 6.594, 20.975], [7.702, 4.859, 22.722], [5.237, 1.427, 20.417], [4.944, 3.112, 24.504], [7.386, 10.102, 24.54], [6.238, 1.356, 24.126], [9.42, 9.904, 20.782], [3.574, 6.61, 23.027], [6.481, 1.246, 13.991], [8.82, 10.108, 23.006], [2.131, 3.105, 24.551], [6.094, 6.556, 20.093], [1.039, 6.612, 21.015], [9.012, 3.24, 20.857], [6.239, 4.858, 24.124], [10.188, 3.107, 24.482], [0.983, 4.855, 24.117], [10.078, 5.045, 16.127], [8.951, 4.925, 18.894], [10.119, 2.858, 14.577], [4.984, 1.364, 22.545], [4.984, 8.358, 22.543], [7.387, 6.608, 24.538], [2.129, 6.608, 24.544], [2.727, 8.402, 15.168], [7.703, 8.357, 22.719], [10.231, 1.361, 22.525], [3.743, 8.271, 18.973], [1.316, 1.004, 19.434], [10.231, 8.362, 22.527], [6.348, 3.156, 20.602], [3.318, 4.882, 19.099], [6.24, 8.355, 24.122], [10.244, 1.574, 20.437], [7.387, 3.109, 24.54], [0.983, 8.359, 24.115], [0.804, 5.796, 18.702], [3.572, 10.111, 23.026], [4.943, 10.111, 24.498], [8.701, 1.323, 19.213], [2.128, 10.108, 24.548], [5.269, 8.427, 20.351], [6.234, 4.701, 18.552], [8.057, 9.819, 18.972], [8.444, 10.001, 17.03], [10.19, 6.609, 24.481], [4.943, 6.609, 24.503], [3.741, 2.868, 17.124], [7.73, 3.248, 19.017], [5.962, 2.165, 15.677], [2.428, 6.737, 19.53], [3.788, 3.037, 20.832], [2.499, 2.945, 18.818], [8.82, 3.108, 23.007], [2.682, 10.077, 19.108], [2.455, 1.36, 22.732], [10.231, 4.856, 22.529], [9.129, 6.748, 20.938], [2.458, 8.361, 22.734], [4.981, 4.862, 22.544], [9.39, 8.185, 18.977], [10.187, 10.114, 24.48], [7.702, 1.357, 22.729], [0.959, 3.335, 20.192], [9.744, 6.398, 17.538], [9.583, 7.331, 11.774], [8.707, 2.95, 17.075], [10.131, 3.349, 16.296], [5.042, 1.742, 17.068], [8.392, 8.436, 14.802], [6.563, 8.418, 18.666], [8.346, 0.671, 14.449], [0.56, 7.646, 16.696], [5.402, 9.833, 11.312], [5.672, 10.093, 14.157], [1.428, 8.951, 15.996], [5.158, 6.763, 17.119], [4.925, 8.736, 15.674], [2.034, 9.934, 17.248], [6.409, 6.532, 18.119], [4.662, 0.145, 16.849], [6.449, 10.213, 20.361], [10.246, 8.14, 20.567], [3.785, 1.296, 18.998], [8.96, 9.837, 15.347], [3.87, 10.086, 20.893], [1.289, 8.665, 19.832], [10.228, 9.204, 12.478], [6.223, 1.824, 18.447], [7.779, 6.617, 17.122]]}, "structure_after_r2SCAN": {"cell_angstrom": [10.5, 10.5, 30.0], "elements": "O O O O O Si Si O O O O O O O Si O O Si O O O Si Si Si Si O O Si O O O Si O Si O O O O O O O Si O O O Si O Si O O Si Si O O Si O Si O O Si Si O O O Si O Si O O Si O Si Hf Hf Hf Hf Hf O O O O Hf O O Hf O Hf Hf Hf O O O O Hf O Hf O O O O O O O O O O O O O O O Hf Hf O Hf O Hf O O O Hf O Hf O O O O Hf O Hf O Hf Hf Hf O O O O O O O O O Hf Ca O V V O O O O O O V O Ca O V O O V O V O O O O O", "tags": "1110111100111110000111101000101100000110110110000100000100101100011000012121212121222121221112221112222122112112122122121111221111112122122122111111111111111111111111111", "positions_angstrom": [[3.603, 8.377, 12.578], [2.47, 7.397, 10.453], [2.077, 4.543, 10.238], [6.349, 4.383, 5.93], [6.875, 9.033, 9.371], [3.304, 6.982, 11.781], [1.898, 4.401, 11.845], [4.77, 6.277, 11.544], [3.03, 7.819, 6.283], [0.044, 4.913, 8.661], [10.27, 0.27, 10.164], [8.3, 3.145, 12.489], [7.986, 10.358, 11.528], [7.28, 5.157, 11.397], [3.846, 9.834, 11.844], [4.617, 9.996, 6.451], [5.6, 1.878, 5.937], [1.66, 4.864, 8.717], [2.139, 3.711, 7.685], [2.333, 5.86, 12.48], [7.05, 7.759, 11.626], [7.73, 3.618, 11.016], [2.453, 8.773, 9.558], [7.954, 4.515, 6.195], [6.301, 6.4, 11.029], [3.749, 8.804, 8.632], [10.024, 2.492, 7.616], [2.183, 3.877, 6.064], [6.593, 2.895, 10.13], [4.959, 3.397, 8.01], [0.13, 10.374, 15.099], [9.873, 2.863, 12.933], [3.728, 3.622, 5.634], [8.817, 10.15, 6.331], [9.662, 0.844, 5.599], [1.021, 2.878, 5.469], [1.15, 9.013, 8.629], [5.443, 2.514, 12.62], [6.312, 6.467, 9.427], [2.187, 6.271, 8.122], [0.367, 4.041, 12.299], [4.029, 2.186, 11.927], [5.723, 0.973, 8.409], [9.556, 8.302, 9.928], [2.752, 9.923, 10.647], [6.803, 7.678, 8.482], [1.872, 5.429, 5.656], [10.202, 9.527, 9.113], [5.679, 7.827, 7.313], [3.572, 0.749, 12.577], [5.149, 3.364, 6.382], [10.038, 2.383, 5.989], [9.385, 9.998, 7.832], [8.171, 4.303, 7.81], [5.798, 0.552, 6.827], [4.168, 2.142, 10.295], [9.48, 3.697, 8.558], [8.848, 3.365, 5.449], [10.173, 1.397, 12.409], [4.233, 8.568, 7.118], [6.879, 9.308, 10.966], [9.055, 3.414, 10.088], [7.244, 10.468, 6.448], [8.555, 5.945, 5.678], [9.135, 7.288, 6.398], [2.893, 3.256, 12.354], [5.36, 2.352, 9.208], [8.223, 7.359, 7.756], [0.26, 7.228, 6.575], [1.817, 6.752, 6.611], [8.934, 8.699, 5.596], [9.698, 10.507, 11.676], [1.05, 1.748, 24.061], [5.052, 5.145, 20.301], [3.644, 3.498, 22.976], [10.306, 5.369, 20.341], [8.893, 6.998, 22.953], [0.923, 3.321, 17.289], [2.528, 5.247, 22.681], [3.85, 6.99, 20.913], [7.773, 5.249, 22.669], [5.284, 1.804, 20.401], [5.015, 3.502, 24.45], [7.457, 10.492, 24.486], [6.309, 1.747, 24.073], [9.484, 10.288, 20.744], [3.645, 7.0, 22.974], [6.296, 1.299, 13.976], [8.891, 10.498, 22.952], [2.202, 3.496, 24.498], [6.142, 6.926, 20.07], [1.066, 7.0, 20.938], [9.059, 3.611, 20.797], [6.31, 5.248, 24.07], [10.26, 3.498, 24.428], [1.054, 5.246, 24.063], [10.019, 5.287, 16.012], [8.981, 5.24, 18.804], [10.105, 2.988, 14.554], [5.055, 1.754, 22.491], [5.055, 8.748, 22.49], [7.458, 6.998, 24.484], [2.2, 6.998, 24.49], [2.672, 8.964, 15.108], [7.774, 8.748, 22.666], [10.302, 1.752, 22.472], [3.776, 8.633, 18.891], [1.384, 1.391, 19.353], [10.302, 8.752, 22.473], [6.403, 3.51, 20.559], [3.342, 5.258, 19.056], [6.311, 8.746, 24.068], [10.308, 1.934, 20.371], [7.458, 3.499, 24.486], [1.054, 8.749, 24.061], [0.822, 6.2, 18.614], [3.643, 10.501, 22.973], [5.014, 10.501, 24.445], [8.732, 1.68, 19.175], [2.199, 10.499, 24.494], [5.294, 8.812, 20.293], [6.266, 5.055, 18.539], [8.116, 10.165, 18.951], [8.381, 10.374, 17.015], [10.261, 6.999, 24.428], [5.014, 7.0, 24.45], [3.712, 3.199, 17.048], [7.766, 3.584, 18.961], [5.726, 2.103, 15.714], [2.467, 7.129, 19.474], [3.848, 3.468, 20.849], [2.454, 3.372, 18.783], [8.891, 3.499, 22.953], [2.812, 10.503, 18.886], [2.526, 1.75, 22.678], [10.302, 5.246, 22.475], [9.168, 7.121, 20.877], [2.529, 8.752, 22.68], [5.052, 5.253, 22.49], [9.504, 8.577, 18.914], [10.258, 10.504, 24.427], [7.773, 1.748, 22.675], [0.986, 3.73, 20.168], [9.78, 6.689, 17.397], [9.568, 7.378, 11.803], [8.66, 3.228, 17.002], [10.093, 3.598, 16.222], [4.864, 1.96, 17.164], [8.361, 8.737, 14.835], [6.592, 8.78, 18.639], [8.197, 0.948, 14.384], [0.436, 7.869, 16.311], [5.4, 9.857, 11.34], [5.605, 10.111, 14.22], [1.272, 9.307, 15.877], [5.165, 7.06, 17.155], [4.799, 8.979, 15.843], [1.652, 10.074, 17.337], [6.454, 6.879, 18.12], [4.275, 0.31, 17.198], [6.497, 10.595, 20.319], [10.349, 8.529, 20.502], [3.794, 1.822, 19.03], [8.865, 10.172, 15.327], [3.923, 10.472, 20.785], [1.385, 9.076, 19.854], [10.206, 9.259, 12.495], [6.18, 2.18, 18.381], [7.806, 6.98, 17.106]]}, "run_times": ["melt and quench of 2 cells with the learned potential PET-MAD, 64 runs (169 atoms): 3,159 to 12,857 s each on 4 vCPUs (AMD EPYC, Intel Xeon).", "r²SCAN relaxation, 128 runs (169 atoms): 112 to 1,063 s each on 16 vCPUs (AMD EPYC, Intel Xeon).", "HSE06 single point, 4 runs (169 atoms): 953 to 1,256 s each on 16 vCPUs (AMD EPYC, Intel Xeon)."]}